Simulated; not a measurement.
{"formula": "Gd3MgAlS7", "space_group": "P6_3", "property": "lattice thermal conductivity", "of": {"temperature_K": 300}, "method": {"name": "the phonons' Boltzmann equation with three-phonon, four-phonon and isotope scattering but none by spins, and wave-like tunnelling between branches, on forces from r²SCAN", "program": "The DFT code, phono3py 4.13 and FourPhonon 1.3, with our own scripts for the force constants", "known_error": "In our test of r²SCAN near 300 K on 44 crystals that are bonded in three dimensions, it lay typically 13% above single crystals' measured values and 50% above polycrystals', and one in ten was off by a factor of 2. None of those was a metal or a magnet, or held hydrogen."}, "notes": ["The crystal is taken as perfectly ordered, and any mixing of its elements on one kind of site, as in a solid solution, would usually lower the conductivity, and greatly if their masses differ widely.", "The conductivity is a mean over directions, for the perfect lattice as it is at 0 K, whether or not that survives to this temperature.", "The force constants were fitted to the forces in 58 randomly displaced supercells, with Born charges found by perturbation theory with PBEsol, on the crystal as relaxed in that.", "The strongest bonds set the cubic forces' share, which says little of a loosely held atom.", "The carriers' medians are weighted by the heat that each mode carries, and that of the free path needn't be the product of the other two. These medians follow whichever modes still carry the heat, so more scattering can raise them.", "Branches are counted from the lowest at each wavevector.", "The phonons' mesh has 225 wavevectors, and a listed mode's share of the heat is that of all its equivalent wavevectors together. The modes nearest Γ also stand for the longer waves that the mesh misses, so their shares, and those of the lowest frequencies, depend on the mesh.", "Tunnelling between branches is in the conductivity, and is left out of the shares of the heat and of the medians.", "The heat capacity and the diffusivity too are the vibrations' alone.", "Wavevectors q are in the reciprocal axes of the conventional cell.", "The remaining notes are on the crystal's structure and ground state.", "The gap in r²SCAN is typically 20 to 30% too narrow, by our tests.", "r²SCAN can choose the wrong magnetic order, or give one to a crystal that really has none."], "caution": "The crystal's structure or ground state is in some doubt; see the notes after the results.", "values": {"conductivity_W_per_m_K": 1.9, "conductivity_by_axis_W_per_m_K": {"a": 1.5, "b": 1.5, "c": 2.7}, "isotopically_pure_conductivity_W_per_m_K": 2.0, "conductivity_in_100_nm_grains_W_per_m_K": 1.3, "conductivity_by_axis_within_one_100_nm_grain_W_per_m_K": {"a": 1.0, "b": 1.0, "c": 1.9}, "frequency_below_which_heat_is_carried_in_100_nm_grains_cm-1": {"50%": 43, "90%": 174}, "percent_of_heat_by_the_lowest_three_branches_in_100_nm_grains": 68, "lattice_thermal_diffusivity_mm2_per_s": 1.1, "isochoric_heat_capacity_MJ_per_m3_K": 1.75, "heat_carriers": {"median_free_path_nm": 45, "median_speed_km_per_s": 2.4, "median_lifetime_ps": 18, "percent_of_heat_capacity_that_carries_half_the_heat": 0.51}, "frequency_below_which_heat_is_carried_cm-1": {"50%": 36, "90%": 117}, "percent_of_heat_by_frequency_cm-1": {"0 to 25": 25, "25 to 50": 50, "50 to 75": 10, "75 to 100": 4, "100 to 125": 2, "125 to 150": 1, "150 to 175": 2, "175 to 200": 1, "200 to 225": 1, "over 225": 4}, "percent_of_heat_by_branch": {"1": 30, "2": 25, "3": 23, "4": 3, "5": 1, "6": 1, "7 to 72": 17}, "modes_that_carry_the_most_heat": [{"branch": 3, "at": "q = (0, 0, 1/9)", "equivalent_wavevectors": 2, "frequency_cm-1": 28, "speed_km_per_s": 4.5, "lifetime_ps": 65, "percent_of_heat": 8.3}, {"branch": 1, "at": "q = (1/5, 0, 1/9)", "equivalent_wavevectors": 12, "frequency_cm-1": 25, "speed_km_per_s": 2.3, "lifetime_ps": 37, "percent_of_heat": 7.9}, {"branch": 3, "at": "q = (1/5, 0, 0)", "equivalent_wavevectors": 6, "frequency_cm-1": 36, "speed_km_per_s": 3.8, "lifetime_ps": 18, "percent_of_heat": 6.6}, {"branch": 3, "at": "q = (1/5, 0, 1/9)", "equivalent_wavevectors": 12, "frequency_cm-1": 46, "speed_km_per_s": 3.6, "lifetime_ps": 13, "percent_of_heat": 6.4}, {"branch": 1, "at": "q = (1/5, 0, 0)", "equivalent_wavevectors": 6, "frequency_cm-1": 22, "speed_km_per_s": 2.6, "lifetime_ps": 37, "percent_of_heat": 6.2}, {"branch": 2, "at": "q = (1/5, 0, 0)", "equivalent_wavevectors": 6, "frequency_cm-1": 23, "speed_km_per_s": 2.8, "lifetime_ps": 31, "percent_of_heat": 5.9}, {"branch": 2, "at": "q = (1/5, 0, 1/9)", "equivalent_wavevectors": 12, "frequency_cm-1": 28, "speed_km_per_s": 2.6, "lifetime_ps": 22, "percent_of_heat": 5.8}, {"branch": 1, "at": "q = (1/5, 0, 2/9)", "equivalent_wavevectors": 12, "frequency_cm-1": 36, "speed_km_per_s": 2.4, "lifetime_ps": 22, "percent_of_heat": 3.9}], "heat_capacity_weighted_anharmonic_linewidth_percent_of_frequency": 2.0, "cubic_forces_at_classical_thermal_displacements_percent_of_harmonic": 17, "four_phonon_percent_of_heat_carrying_phonons_scattering": 5, "tunnelling_percent_of_conductivity": 11}, "structure": {"cell": {"a": 9.78, "c": 6.171}, "sites": [["Gd", "6c", 0.1512, 0.38, 0], ["Mg", "2a", 0, 0, 0.3244], ["Al", "2b", "1/3", "2/3", 0.4231], ["S", "2b", "1/3", "2/3", 0.7852], ["S", "6c", 0.0946, 0.5734, 0.2696], ["S", "6c", 0.1024, 0.2413, 0.5843]], "relaxed_in": "r²SCAN", "starting_structure": "a calculated one from the Materials Project"}, "ground_state": {"method": "r²SCAN", "program": "dft", "energy_above_hull_meV_per_atom": 10, "magnetic_order": "antiferromagnetic", "kind_of_order_is_decided_in_this_method": false}, "notes_on_the_results": {"notes": ["The forces are those of the antiferromagnetic state that was calculated, at 0 K. Its spins then have less symmetry than the crystal, so the fit averages the force constants over their domains, and misses the harmonic forces by 0.4%. Heat that the spins carry is left out, and so is their scattering of phonons. That scattering would lower the lattice's part, above all where the spins are disordered. In our test at 300 K, MnF₂, MnO and MnTe, and NiO and Fe₂O₃ with a U, came out at 0.7 to 1.4 times their measured conductivities, but Cr₂O₃ at 3.4 times.", "The conductivity would be 5% higher without four-phonon scattering, and unchanged in the relaxation-time approximation.", "Our own correction for the longest sound waves, which phono3py's mesh samples poorly, gives 18% of the conductivity.", "The grains' walls are taken to scatter every phonon. The conductivity in grains includes 0.21 W/(m K) of tunnelling, which was calculated again with the walls' scattering added to the modes' widths. The values by axis within one grain include tunnelling.", "Tunnelling isn't calculated again for the mean values without four-phonon scattering and with one isotope of each element, but is held at 0.21 W/(m K).", "By the fitted force constants, the lowest optical mode at Γ is 49 cm⁻¹, moving the atoms mostly perpendicular to c, with 89% of its kinetic energy on Gd and 10% on S; and the lowest mode of the waves that double the cell, at M, is 44 cm⁻¹, moving the atoms mostly perpendicular to c, with 80% of its kinetic energy on Gd and 17% on S. A mode can be low because its atoms are heavy, so these shares needn't show which atom is held most loosely.", "A separate calculation of its harmonic spectrum, by frozen waves, found no imaginary mode at its own wavevectors.", "The remaining notes are on the crystal's structure and ground state.", "The magnetic order is undecided, since the lowest states are too close to rank with confidence."]}, "run_times": {"this_property": ["Drawing of randomly displaced supercells: 3 s on 4 vCPUs (AMD EPYC).", "r²SCAN single point, 62 runs (spin-polarised): from 25 s (72 atoms, 3 k-points) to 3.3 min (120 atoms, 12 k-points) on 16 vCPUs (AMD EPYC), summing to 58 min.", "PBEsol single point, 2 runs (24 atoms, spin-polarised): 22 s (36 k-points) and 45 s (80 k-points) on 16 vCPUs (AMD EPYC).", "PBEsol relaxation (24 atoms, 36 k-points, spin-polarised, 6 steps): 47 s on 16 vCPUs (AMD EPYC).", "PBEsol single point with band energies, 2 runs (24 atoms, 80 k-points, spin-polarised): 73 s (bands at 59 k-points) and 98 s (bands at 108 k-points) on 16 vCPUs (AMD EPYC).", "PBEsol DFPT permittivity and Born charges with their ground state (24 atoms, 36 k-points, further k-points of its own for the field's response, spin-polarised): 4.2 min on 16 vCPUs (AMD EPYC).", "phono3py and FourPhonon, phonon Boltzmann transport with three-phonon scattering and randomly sampled four-phonon processes, after a fit of force constants to given forces (24 atoms, 225 three-phonon q-points): 2.8 min on 16 vCPUs (Intel Xeon).", "Together these used 19 vCPU-hours."]}}